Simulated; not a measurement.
{"formula": "Na5AmO6", "space_group": "C2/m", "property": "orbital make-up of the electronic states", "method": {"name": "r²SCAN, with Löwdin's projections of the states", "program": "our DFT code", "known_error": "In our tests on 61 crystals, our DFT code and VASP agreed within 0.05 eV on a centre and 1 point on a share nine times in ten, but another choice of orbitals often changes a share by 10 to 60% of itself, and typically moves a centre by 0.1 eV, or by 0.3 for an early metal's d and 0.7 for a metal's p."}, "notes": ["Our DFT code projects the states on free atoms' orbitals, made orthogonal by Löwdin's method, and our own script averages over energy, so counts and shares are approximate.", "A shell's centre is the mean energy of the middle 80% of its filled states, over all its element's atoms, and its marks are the means around their 10% and 90% points. Its count includes its share of the bonds, so a formally empty shell has one too.", "What a shell has below the lowest energy that is counted, as in the 2s bands of N, O and F, is left out, so its count can be short.", "Energies are from the valence-band top, and states are counted down to −12 eV. A shell may have gaps between its marks, so its centre is a mean and needn't be a level. Weight in a distant band can pull a mark far out, and the centre too.", "In reality the 5f states of Am are much changed by spin–orbit coupling and by correlation, which are left out, so their figures are only a rough guide.", "The shares of the highest filled and the lowest empty state are means over any states that are degenerate with them. Those within 0.3 eV can differ, since a flatter band nearby can outweigh that state.", "The rest of the states lies in shells that aren't named, such as most elements' outer s, or in no orbital, as between the atoms. Most metals' empty p shells aren't projected on, so their neighbours' counts and shares take in part of that weight.", "The d shell of Am is wide enough to take in part of the neighbours' states, so its weight in the filled states can be too high.", "The remaining notes are on the crystal's structure and ground state.", "Nearly all the compounds of Am from which the hull is built are copies of like elements' compounds, so a missing competing phase is likelier than usual.", "In our tests against measurement, r²SCAN bound trivalent americium too weakly, by about 0.8 eV for each Am atom, and tetravalent by 0.4. So it can make americium divalent where it really isn't.", "The gap in r²SCAN is typically 20 to 30% too narrow, by our tests."], "values": {"filled_shells": {"Am 6d": {"electrons_per_atom": 1.7, "centre_eV": -3.67, "lower_mark_eV": -4.0, "upper_mark_eV": -3.1}, "Am 5f": {"electrons_per_atom": 5.9, "centre_eV": -1.66, "lower_mark_eV": -3.2, "upper_mark_eV": 0.0}, "O 2p": {"electrons_per_atom": 4.8, "centre_eV": -2.37, "lower_mark_eV": -3.8, "upper_mark_eV": -1.1}}, "shares_within_0.3_eV_of_the_valence_band_top_percent": {"Am 5f": 99, "the rest": 1}, "shares_within_0.3_eV_of_the_conduction_band_bottom_percent": {"Am 5f": 78, "O 2p": 19, "the rest": 3}, "shares_of_the_highest_filled_state_percent": {"Am 5f": 98, "O 2p": 1, "the rest": 1}, "shares_of_the_lowest_empty_state_percent": {"Am 5f": 81, "O 2p": 15, "the rest": 4}}, "structure": {"cell": {"a": 5.751, "b": 9.891, "c": 5.678, "beta": 110.51}, "sites": [["Na", "2a", 0, 0, 0], ["Na", "4g", 0, 0.326, 0], ["Na", "4h", 0, 0.1671, 0.5], ["Am", "2d", 0, 0.5, 0.5], ["O", "4i", 0.2913, 0, 0.709], ["O", "8j", 0.2171, 0.3563, 0.7228]], "relaxed_in": "r²SCAN", "starting_structure": "a guess, made by putting other elements into another crystal's structure, with its cell estimated from like compounds, by learned potentials and a fit to DFT's volumes"}, "ground_state": {"method": "r²SCAN", "program": "our DFT code", "energy_above_hull_meV_per_atom": 3, "magnetic_order": "none"}, "run_times": {"this_property": ["Our DFT code, r²SCAN single point with density of states (12 atoms, 180 k-points, 1,584-point k-mesh for the density of states): 18 s on 16 vCPUs (AMD EPYC)."]}}